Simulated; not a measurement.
{"formula": "C12H21ClO3Sn2", "space_group": "P-1", "property": "spin–orbit splittings at the band edges", "method": {"name": "r²SCAN with spin–orbit coupling", "program": "dft", "known_error": "In our tests on 11 semiconductors with no atom heavier than tellurium, r²SCAN's split-off energies were typically 5% under the measured ones (in Carrier and Wei, arXiv:cond-mat/0403409), while its gaps are usually too narrow, and its spin splittings have had only one test against measurement (Sakano et al., arXiv:1205.3005)."}, "notes": ["The bands, and so the gap, were made self-consistent with spin–orbit coupling, with no atom moved.", "The crystal has an inversion, which with time reversal keeps every level twofold, so no band's spins are split.", "Coordinates of k are in the reciprocal axes of the conventional cell.", "The remaining notes are on the crystal's structure and ground state.", "In a crystal of molecules, the gap in r²SCAN+rVV10 was typically 35 to 45% narrower than by G₀W₀ in our tests."], "structure": {"cell": {"a": 8.951, "b": 9.415, "c": 10.163, "alpha": 111.01, "beta": 96.64, "gamma": 94.8}, "sites": [["Sn", "2i", 0.0386, 0.1965, 0.2215], ["Sn", "2i", 0.1603, 0.476, 0.5819], ["H", "2i", -0.0166, 0.3011, 0.6678], ["H", "2i", 0.0292, 0.9245, 0.2471], ["H", "2i", 0.0714, 0.9528, 0.6257], ["H", "2i", 0.0972, 0.4434, 0.8225], ["H", "2i", 0.1105, 0.2808, 0.009], ["H", "2i", 0.1592, 0.0472, 0.8085], ["H", "2i", 0.1734, 0.2763, 0.7173], ["H", "2i", 0.1467, 0.6552, 0.1515], ["H", "2i", 0.2144, 0.4111, 0.1765], ["H", "2i", 0.2736, 0.2276, 0.0896], ["H", "2i", 0.2849, 0.8789, 0.3894], ["H", "2i", 0.323, 0.7432, 0.6217], ["H", "2i", 0.3572, 0.5994, 0.461], ["H", "2i", 0.3513, 0.5622, 0.981], ["H", "2i", 0.4075, 0.0401, 0.2035], ["H", "2i", 0.3745, 0.2873, 0.8794], ["H", "2i", 0.4503, 0.6098, 0.6285], ["H", "2i", 0.4581, 0.7922, 0.9414], ["H", "2i", 0.4166, 0.012, 0.8494], ["H", "2i", 0.4238, 0.078, 0.6309], ["H", "2i", 0.4634, 0.3789, 0.7753], ["C", "2i", 0.053, 0.9945, 0.7366], ["C", "2i", 0.0978, 0.3601, 0.7156], ["C", "2i", 0.177, 0.2908, 0.1095], ["C", "2i", 0.2357, 0.8401, 0.9695], ["C", "2i", 0.2654, 0.7029, 0.1774], ["C", "2i", 0.3351, 0.8161, 0.2973], ["C", "2i", 0.3455, 0.6253, 0.5725], ["C", "2i", 0.3756, 0.6709, 0.0717], ["C", "2i", 0.3901, 0.8159, 0.0278], ["C", "2i", 0.4724, 0.9444, 0.1663], ["C", "2i", 0.4933, 0.8605, 0.2737], ["C", "2i", 0.4734, 0.2959, 0.8274], ["O", "2i", 0.014, 0.3845, 0.3939], ["O", "2i", 0.1668, 0.9466, 0.0333], ["O", "2i", 0.1758, 0.738, 0.8462], ["Cl", "2i", 0.2826, 0.2267, 0.4255]], "relaxed_in": "r²SCAN+rVV10", "starting_structure": "a measured one from the Crystallography Open Database"}, "values": {"r²SCAN_gap_without_the_coupling_eV": 4.53, "r²SCAN_gap_with_the_coupling_eV": 4.53, "valence_top_at": "zone-boundary point k = (0, 0.5, −0.5)", "conduction_bottom_at": "Γ", "valence_spin_splitting_meV": 0, "valence_spin_splitting_coefficient_α_eV_Å": 0, "conduction_spin_splitting_meV": 0, "conduction_spin_splitting_coefficient_α_eV_Å": 0}, "ground_state": {"method": "r²SCAN+rVV10", "program": "dft", "energy_above_hull_meV_per_atom": 150, "magnetic_order": "none"}, "notes_on_the_results": {"notes": ["Without the coupling, neither edge is a threefold level that lies clear of the other bands, so no split-off energy is given.", "The remaining notes are on the crystal's structure and ground state.", "Its volume ends 7% smaller than in the measured structure from which it began. The calculation leaves out thermal and zero-point expansion."]}, "run_times": {"this_property": ["r²SCAN single point, 2 runs (78 atoms): 25 s (18 k-points) and 47 s (60 k-points) on 16 vCPUs (Intel Xeon).", "r²SCAN single point with band energies, 2 runs (78 atoms, 18 k-points): 28 s (bands at 29 k-points) and 45 s (bands at 69 k-points) on 16 vCPUs (Intel Xeon).", "r²SCAN+SOC single point with band energies (78 atoms, 18 k-points, with a search for the band edges over many further k-points): 51 s on 16 vCPUs (Intel Xeon).", "Together these used 52 vCPU-minutes."]}}